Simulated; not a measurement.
{"material": "amorphous Hf₅₀Al₃₉Si₁₁ oxynitride with 13% N", "nominal_atomic_percent": {"Al": 14.47, "Hf": 18.55, "N": 8.18, "O": 54.72, "Si": 4.08}, "how_its_cells_were_made": "The learned potential PET-MAD-S 1.6 cooled 6 melts of about 97 atoms (starting temperature 3900 to 4400 K) at 87 to 97 K/ps, with its pressure corrected to DFT's, to 45% of their starting temperature, and then to 300 K in a few ps. VASP, in r²SCAN+rVV10 without spin, then relaxed each glass's atoms and volume at 0 K. Springs kept the hot anions from pairing. So fast a quench leaves more disorder than a real glass has, and the composition may really crystallise or unmix.", "cells": 6, "density": {"method": "The volume that VASP's r²SCAN+rVV10 gave after the learned potential's quench.", "known_error": "It was 4% from the measured density (root mean square) in 45 oxide glasses and dense films.", "g_per_cm3": 6.75}, "thermal_conductivity": {"method": "Calculated by the harmonic theory of Allen and Feldman, in r²SCAN+rVV10 without spin, by our plane-wave PAW DFT code. That relaxed each cell's atoms again at its volume, to 0.003 eV/Å, and found its force constants by perturbation theory, at 500 eV and Γ. They were interpolated to 4×4×4 wavevectors, with the long-ranged forces of the Born charges. A mode's diffusivity sums its couplings to the others by the heat flux, and we gave that sum's delta function a Gaussian's standard deviation of 1.4 meV, which is four spacings of the lower half of the modes. The modes have Bose–Einstein statistics, and the structure is frozen at every temperature. Anharmonicity, the long free paths of sound waves, any electrons' heat and a film's interfaces are left out.", "known_error": "It usually reads low, and it failed its check on films. For about 55 bulk oxide glasses at room temperature, it gave a median 0.8 of the measured value, and 0.65 to 1.1 for eight in ten. About a quarter of those were measured as diffusivities, which we multiplied by our own heat capacities. For 19 oxide and nitride films the median was 0.8 too, but that range was 0.5 to 1.6, and it predicted the changes between one laboratory's films no better than assuming none. In–Zn and In–Ga–Zn oxides read 0.45 to 0.75, and no oxide of Hf or Zr could be checked. Other temperatures are nearly unchecked, and the cold values can be much lower still, as Si₃N₄'s was at 100 K.", "numerical_tests": "In tests on three to fourteen oxide cells each, other k-points, a higher cutoff or HSE06 moved the value at 300 K by under 2%. Twice the atoms moved Al₂O₃'s by 2%, and SiO₂'s by −1 ± 8%. VASP's force constants, with our own sum, agreed within 3% in two cells.", "at_300_k_w_per_m_k": 0.817, "its_standard_error_over_the_cells": 0.02, "by_cell_at_300_k_w_per_m_k": {"1": 0.798, "2": 0.884, "3": 0.769, "4": 0.891, "5": 0.762, "6": 0.799}, "thermal_diffusivity_at_300_k_mm2_per_s": 0.336, "by_temperature_w_per_m_k": {"100 K": 0.356, "150 K": 0.519, "200 K": 0.648, "250 K": 0.745, "300 K": 0.817, "400 K": 0.911, "500 K": 0.965, "600 K": 0.998}}, "minimum_thermal_conductivity": {"method": "Cahill and Pohl's formula, for comparison, with the speeds of sound from Voigt's averages of VASP's r²SCAN+rVV10 elastic constants. For those a learned potential proposed how the ions follow a strain.", "known_error": "For about 75 oxides and nitrides, the value at 300 K was a median 1.0 times the measured one, and 0.7 to 1.6 for eight in ten. Such cells' Young's moduli average about a fifth under the measured ones, so the speeds are probably a tenth low.", "longitudinal_and_transverse_speeds_km_per_s": [5.69, 3.01], "at_300_k_w_per_m_k": 1.1, "at_high_temperature_w_per_m_k": 1.3}, "thermodynamics": {"method": "Our harmonic sums over the same r²SCAN+rVV10 modes of our DFT code, at constant volume.", "known_error": "They weren't checked against measurements. They leave out anharmonicity, expansion, the glass transition and the configurational entropy.", "heat_capacity_j_per_g_k": {"100 K": 0.133, "150 K": 0.208, "200 K": 0.272, "250 K": 0.322, "300 K": 0.361, "400 K": 0.413, "500 K": 0.445, "600 K": 0.465}, "vibrational_entropy_at_300_k_j_per_k_and_mole_of_atoms": 17.0, "zero_point_energy_mev_per_atom": 80.4}, "vibrations": {"method": "Our sums over the same harmonic r²SCAN+rVV10 modes and Allen–Feldman diffusivities of our DFT code, with the cells pooled. A participation ratio is 1 where all atoms share a mode's energy equally.", "known_error": "They weren't checked against measurements. In four cells of various glasses, VASP's wavenumbers agreed within about 5 cm⁻¹ (root mean square). So small a cell describes the lowest band poorly, and overstates a localised mode's participation ratio.", "columns": ["per cent of the modes", "their mean diffusivity in mm²/s", "per cent of the conductivity at 300 K", "their mean participation ratio at Γ", "per cent of the infrared intensity at Γ, by the Born charges of every cell"], "by_wavenumber_per_cm": {"0 to 100": [7.2, 0.553, 16.9, 0.17, 0.7], "100 to 200": [15.0, 0.348, 21.4, 0.27, 3.6], "200 to 300": [13.9, 0.327, 17.2, 0.4, 9.0], "300 to 400": [13.6, 0.336, 15.6, 0.4, 14.8], "400 to 500": [12.8, 0.309, 11.7, 0.36, 15.7], "500 to 600": [11.2, 0.279, 7.8, 0.33, 18.1], "600 to 700": [9.0, 0.261, 4.8, 0.28, 13.1], "700 to 800": [7.6, 0.239, 3.0, 0.22, 9.9], "800 to 900": [5.2, 0.197, 1.3, 0.13, 7.2], "900 to 1000": [2.9, 0.108, 0.3, 0.07, 3.7], "1000 to 1100": [1.3, 0.101, 0.1, 0.04, 3.5], "1100 to 1200": [0.3, 0.037, 0.0, 0.02, 0.7]}}, "dielectric_response": {"method": "Perturbation theory in r²SCAN+rVV10 by our DFT code, on a shifted 2×2×2 mesh, with the ions' part from the harmonic modes at Γ. One soft mode can dominate that part in a cell, so these are medians over every cell.", "known_error": "These weren't themselves checked against measurements. In 356 oxide cells both constants were a median 2% above those of a method in VASP, whose static constant erred by about 25% against measured oxides. That one was 1.6 to 1.8 times too high for five of nine films with much La or Zr, and only 0.4 to 0.6 of the four highest measured constants, those of Nb₂O₅, SrTa₂O₆, LaLuO₃ and a bismuth borate.", "electronic_dielectric_constant": 3.84, "static_dielectric_constant": 14.5, "mean_born_charges_e": {"Al": 2.91, "Hf": 4.69, "N": -2.66, "O": -2.23, "Si": 3.5}}, "run_times": ["r²SCAN+rVV10 relaxation, perturbation theory with a field and Allen–Feldman sums in our DFT code, 6 runs (97 atoms): 577 to 616 s each on 16 vCPUs (AMD EPYC, Intel Xeon)."]}